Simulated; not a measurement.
{"formula": "La4Rh3Si", "space_group": "Pmm2", "property": "Bader charges", "method": {"name": "r²SCAN, with Bader's analysis of the density", "program": "our DFT code", "known_error": "In our tests on over 100 crystals, our DFT code's and VASP's mean charges of an element differed by 0.01 e in the median, and by about 0.3 e at most, in perchlorates, where our DFT code's match a calculation with all the electrons."}, "notes": ["A Bader charge is not an oxidation state: in a salt it's usually smaller, and in an alloy it also counts how the atoms share the space.", "Our own script averages the atoms' charges, and gives any maximum of the density on a bond between two like atoms of a non-metal or metalloid to those atoms.", "Electrons between the atoms, as in an electride, count as an atom's unless the density has a maximum there."], "structure": {"cell": {"a": 4.209, "b": 4.292, "c": 10.804}, "sites": [["La", "1a", 0, 0, 0], ["La", "1b", 0, 0.5, 0.2905], ["La", "1c", 0.5, 0, 0.5059], ["La", "1d", 0.5, 0.5, 0.7787], ["Rh", "1a", 0, 0, 0.7397], ["Rh", "1b", 0, 0.5, 0.5524], ["Rh", "1c", 0.5, 0, 0.2075], ["Si", "1d", 0.5, 0.5, 0.0844]], "relaxed_in": "r²SCAN", "starting_structure": "a calculated one from the Alexandria database"}, "values": {"mean_charges_e": {"La": 1.29, "Rh": -1.38, "Si": -1.03}, "mean_basin_volumes_Å3": {"La": 23.1, "Rh": 26.1, "Si": 24.4}}, "ground_state": {"method": "r²SCAN", "program": "our DFT code", "energy_above_hull_meV_per_atom": 58, "magnetic_order": "none"}, "run_times": {"this_property": ["Our DFT code, r²SCAN single point with Bader charges (8 atoms, 432 k-points): 45 s on 4 vCPUs (AMD EPYC)."]}}